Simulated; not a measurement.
{"fragment": "CH3N", "formula": "CH3N", "face": "Rh(111)", "about": "Part of a network of reactions for the thermal atomic layer deposition of Rh on itself. The slab was cut from the crystal at rev-vdW-DF2's lattice (a = 3.811 Å), and is 6.6 Å thick, with its lowest 50% of atoms held. In rev-vdW-DF2's tests of this slab with Cl, CO and an adatom, a finer k-mesh than the energies' moved an energy of adsorption by up to 0.01 eV (0.6%), a wider cell (where the site was the same) by 0.04 eV (2.1%), and more held layers by 0.06 eV (3.0%), where the percentages are of those energies' mean size. The clean slab has no moment in rev-vdW-DF2, but r²SCAN+rVV10 has a magnetic state that is 3 meV an atom lower, which isn't used.", "method": "Plane-wave PAW DFT. rev-vdW-DF2 made the structures and vibrations, from starts that learned potentials proposed, and r²SCAN+rVV10, optB88-vdW and RPBE are single points on those structures. optB88-vdW is close kin to rev-vdW-DF2, so their agreement shows little, and RPBE has no dispersion, so it binds large fragments too weakly. A star marks what is adsorbed. Each fragment is alone in its cell on a clean face, where a film that grows is crowded and rough. Energies are electronic, with no zero-point energy unless they say so. The slab is Rh64, with its lowest 32 atoms held, in a cell of 1.01 nm² by 22.5 Å, with a dipole correction. Its k-mesh is 2×2 shifted for structures and 3×3 shifted for energies, which are extrapolated from a Gaussian smearing of 0.2 eV. Each energy had a search for lower electronic states. rev-vdW-DF2's also tested for a magnet, and the other methods have spin only where it found one. Free molecules and solids were relaxed in rev-vdW-DF2 too, in cells and meshes of their own, and each method has one cutoff for them and the slab. Atoms count as bonded within 1.22 times the sum of their covalent radii plus 0.1 Å, and hollows of different stacking aren't told apart. Wavenumbers are with the slab held still, so by the reduced mass the stretch of a bond to one of its atoms is too low, by up to about half where that atom is much the lighter.", "search": "The learned potential PET-MAD relaxed 40 starts, which were made by docking it at random sites. It then tried 16 changes to the lowest. Another learned potential relaxed 96 more starts. DFT relaxed 2 of the proposed structures.", "known_errors": ["Against 9 binding energies of H, O and small molecules on Ru, Rh and Ir, derived from measurements, the mean absolute error was 0.33 eV (29% of the mean size) in rev-vdW-DF2, 0.49 (43%) in r²SCAN+rVV10, 0.33 (29%) in optB88-vdW and 0.29 (25%) in RPBE. In rev-vdW-DF2, all of them were too strong. RPBE's error is mostly that of NH₃ and two alkanes, which it binds too weakly or not at all. In rev-vdW-DF2, 7 differences between them of over 0.2 eV (0.61 on average) were 25% off, and 100% had the right sign. So rev-vdW-DF2 missed our pass mark (0.2 eV and 25%, with differences under 50% off and 85% right in sign). Trends between faces are barely tested. No measured case had a halogen, a precursor or a large ligand, or was on Mo or a compound.", "A random 75 early fragments were searched again, about three times as hard and from another seed. In rev-vdW-DF2 that found a state over 0.1 eV lower (3% of a mean formation energy) in 6 of them, by at most 0.8 eV. The larger ones among them had had about 50 to 65 starts on PET-MAD, where later ones have 112."], "first_starts_that_became_something_else_on_PET-MAD": {"CN* + 3 H*": 4}, "formation_energy_eV": {"reaction": "CH4(g) + NH3(g) → CH3N* + 2 H2(g)", "rev-vdW-DF2": 0.33, "r²SCAN+rVV10": 0.39, "optB88-vdW": 0.31, "RPBE": 1.15, "range": "0.84 eV, 154% of their mean size (0.08 eV without RPBE)", "signs": "agree"}, "in_rev-vdW-DF2": {"bonded": "N to 3 Rh", "bonds_to_the_slab_Å": {"N5–Rh(s)": [1.98, 1.98, 1.99]}, "own_bonds_Å": {"C1–H2": 1.1, "C1–H3": 1.1, "C1–H4": 1.1, "C1–N5": 1.45}, "bader_charge_e": -0.4, "bader_charges_e": {"C1": 0.33, "H2": 0.04, "H3": 0.04, "H4": 0.04, "N5": -0.85}, "work_function_eV": {"clean": 5.43, "with_it": 4.88}, "d_band_centre_of_the_bonded_atoms_when_clean_eV": -1.77, "largest_move_of_a_slab_atom_Å": 0.11, "wavenumbers_cm-1": "137 144 154 379 434 443 1051 1059 1060 1367 1409 1409 2919 2992 2993", "poses_and_their_eV_above_it_on_the_structures_mesh": [["N to 3 Rh", 0.0], ["N to 3 Rh", 0.02]], "structure_Å": "C1 0.00 0.00 2.76; H2 -0.90 -0.52 3.13; H3 0.90 -0.52 3.13; H4 0.00 1.04 3.13; N5 0.00 0.00 1.30; Rh(s) 0.01 -1.58 0.10; Rh(s) -1.36 0.79 0.11; Rh(s) 1.37 0.78 0.10"}, "run_times": ["a search for a fragment's poses with the learned potential PET-MAD (69 atoms): 186 s on 16 vCPUs (AMD EPYC).", "relaxations with a learned potential, and not DFT (69 atoms): 18 s on one shared H100.", "rev-vdW-DF2 relaxation of a slab, 3 runs (64 to 69 atoms): 27 to 88 s each on 16 vCPUs (AMD EPYC).", "rev-vdW-DF2 single point on a slab, with a search for lower electronic states, 3 runs (64 to 69 atoms): 21 to 280 s each on 16 vCPUs (AMD EPYC).", "r²SCAN+rVV10 single point on a slab, with a search for lower electronic states, 2 runs (64 to 69 atoms): 103 to 225 s each on 16 vCPUs (AMD EPYC).", "optB88-vdW single point on a slab, with a search for lower electronic states, 2 runs (64 to 69 atoms): 43 to 80 s each on 16 vCPUs (AMD EPYC).", "RPBE single point on a slab, with a search for lower electronic states, 2 runs (64 to 69 atoms): 26 to 51 s each on 16 vCPUs (AMD EPYC).", "rev-vdW-DF2 force constants of an adsorbate by finite differences in the DFT code (69 atoms): 421 s on 16 vCPUs (AMD EPYC)."]}